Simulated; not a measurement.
{"formula": "Be2GeSiP4", "space_group": "I-4", "property": "point defect", "of": {"defect": "O on P's site"}, "method": {"name": "HSE06 supercell at one k-point, with the atoms held where r²SCAN left them after a search in PBEsol, and corrected for its size", "program": "VASP 6.6.1, with our DFT code for the band gap and the permittivities, and pydefect 0.10.1 for the correction", "known_error": "Twenty donors' levels were 0.13 eV from measured ones on average, but the eight deeper than 0.1 eV were 0.3 off and the worst 1.2."}, "notes": ["Charges from +1 to −3 were calculated, in a supercell of 48 atoms whose images lie 9.6 Å apart. There, at one mean-value k-point, away from Γ, VASP relaxed 16 defect structures with PBEsol, and then, with r²SCAN, the best at each charge that the defect held. A relaxation stops, often at its first step in the second functional, once it is predicted to gain under 4 meV more in the first or 8 meV in the second, and that gain is counted. One that runs out of steps may have up to 50 meV left. The size correction (after Kumagai and Oba) uses a static permittivity of 10.2 to 10.6 by axis.", "Only the nearest neighbours are listed, so longer bonds may be left out."], "structure": {"cell": {"a": 5.152, "c": 10.293}, "sites": [["Be", "2a", 0, 0, 0], ["Be", "2c", 0, 0.5, 0.25], ["Ge", "2b", 0, 0, 0.5], ["Si", "2d", 0, 0.5, 0.75], ["P", "8g", 0.2306, 0.2437, 0.1274]], "relaxed_in": "r²SCAN", "starting_structure": "a calculated one from the Open Quantum Materials Database"}, "values": {"host_band_gap_eV": 1.58, "stable_charges": [1, 0, -1], "transition_levels": [{"charges": "+1/0", "above_valence_band_eV": 0.62, "below_conduction_band_eV": 0.96}, {"charges": "0/-1", "above_valence_band_eV": 1.16, "below_conduction_band_eV": 0.42}]}, "ground_state": {"method": "r²SCAN", "program": "our DFT code", "energy_above_hull_meV_per_atom": 0, "magnetic_order": "none"}, "notes_on_the_results": {"notes": ["VASP then ran HSE06 on three of the defect's structures and on the perfect cell, with the atoms held. Those are the states that were stable in r²SCAN or might become so, and the hybrid hasn't tested any other charge. The valence-band top is the perfect cell's highest level, moved by r²SCAN's step from its k-point to the true top, and the gap of 1.6 eV is HSE06's by our DFT code.", "As the Fermi level rises through the gap, the defect's charge goes from +1 to 0, then −1. (+1/0) lies 0.62 eV above the valence-band top and 0.96 eV below the conduction-band bottom. (0/−1) lies 1.16 eV above the valence-band top and 0.42 eV below the conduction-band bottom.", "Counting from the valence-band top, the study from r²SCAN's energies, in the same gap, has (+1/0) at 0.57 eV; (0/−1) at 1.15 eV.", "At a charge of +1, it has 2 Be at 1.75 to 1.80 Å and 1 Si at 1.75 Å, where P had 2 Be at 2.17 Å, 1 Si at 2.26 Å and 1 Ge at 2.32 Å (of which 1 Ge is now 3.02 Å away), and lies 0.4 Å off the site. At a charge of 0, with one unpaired electron and 55% of the atoms' spin on one Ge, it has 1 Si at 1.74 Å and 2 Be at 1.77 Å, where P had 2 Be at 2.17 Å, 1 Si at 2.26 Å and 1 Ge at 2.32 Å (of which 1 Ge is now 2.89 Å away), and lies 0.5 Å off the site. At a charge of −1, it has 2 Be at 1.71 to 1.74 Å and 1 Si at 1.73 Å, where P had 2 Be at 2.17 Å, 1 Si at 2.26 Å and 1 Ge at 2.32 Å (of which 1 Ge is now 2.86 Å away), and lies 0.7 Å off the site.", "The remaining notes are on the crystal's structure and ground state.", "At its size, the gap in r²SCAN is typically 20 to 40% too narrow, by our tests, and can be under half the real one."]}, "run_times": {"this_property": ["Our DFT code, r²SCAN single point (8 atoms, 75 k-points): 7 s on 4 vCPUs (AMD EPYC).", "Our DFT code, HSE06 single point with band energies (8 atoms, 128 k-points, bands at 2 k-points): 36 s on 16 vCPUs (AMD EPYC).", "Our DFT code, r²SCAN single point with band energies (8 atoms, 128 k-points, bands at 4 k-points): 7 s on 4 vCPUs (AMD EPYC).", "Our DFT code, r²SCAN DFPT Γ-point phonons, permittivity and Born charges with their ground state (8 atoms, 128 k-points, 432-point k-mesh for the density and further k-points of its own for the field's response): 24 s on 16 vCPUs (AMD EPYC).", "pydefect, finite-size charge corrections, 19 runs: 2 to 4 s each on 4 vCPUs, summing to 49 s.", "Its runs, timed or not, include those on the perfect crystal, and the semilocal search for the defect's structures."]}}